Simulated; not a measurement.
{"title": "The residual resistivity of W (bcc) with Ni on sites of W, 12.0 for each 100 of all its sites", "composition, at.%": {"W": 88.0, "Ni": 12.0}, "the perfect crystal": "W (bcc), Im-3m (229)", "series": ["The residual resistivity of W (bcc) with Ni on sites of W", "The residual resistivity of W (bcc) with defects, about 12 for each 100 of all the crystal's sites", "The residual resistivity of metals with Ni on sites of the host, about 12 for each 100 of all the crystal's sites"], "method": "The Kubo–Greenwood formula, summed by our own script on the levels and velocities of plane-wave PAW DFT in VASP 6.6.1, in r²SCAN, PBEsol and LDA, all on structures that PBEsol relaxed at 400 eV on 2×2×2 k-points. Each method has one self-consistent run on each cell, on 8 other inequivalent k-points, at 400 eV, with a Gaussian smearing of 0.1 eV and the PBE PAW datasets Ni and W. These cells have no spin, since PBEsol, begun with parallel moments, had kept none over 0.15 μB by the end of its relaxation, though its iterations can lose weak ones. A periodic cell conducts perfectly by itself, so each one's conductivity, as a mean over directions, was summed with an added scattering rate η of 0.1 to 0.5 eV (a Lorentzian's half width), and fitted to 1/(ρ + aη) + cη. The result is the cells' mean ρ, and the extrapolation is our own. The atoms are at rest, so it leaves out phonons, as well as grain boundaries, surfaces, spin–orbit coupling and localisation beyond the cell.", "structures found by": "Three supercells of different shapes each had 200 W sites. In each, 24 random W atoms were replaced by Ni. Each cell was shaken and relaxed on the learned potential PET-MAD, and PBEsol then relaxed its atoms and its cell. The disorder is frozen in, and wasn't annealed. We didn't calculate whether the crystal would hold so much, or would hold it in this form, so a real film may instead have other defects, clusters or a second phase.", "our tests": "We compared about 680 of our results with about 3 defects for each 100 sites, in PBEsol, with the dilute limit by another method and program, which they needn't match exactly. In hosts with ample carriers, about 530 defects with no spin gave a median of 0.99 times that limit, with four fifths between 0.78 and 1.22 times, and all between 0.3 and 2.5. Another 70 weak scatterers, whose limit is under 5 µΩ·cm, gave 0.8 to 2.3 times, and 34 that were run with spin 0.2 to 1.9. In semimetals and other hosts with few carriers, 46 gave 0.1 to 3.3 times. That leaves out the cases that we call unresolved and ten whose guests lay in another place, and no larger amount was compared. The functionals share these errors, so their spread is no bound on them.", "lab check": "This method narrowly passed its lab check on crystals. r²SCAN (or PBEsol, for three with moments) was off by a factor of 1.32 on average, where our limit for passing is 1.35, against the measured residual resistivities of 21 crystals with 2 to 26% of vacancies or solutes. It gave 0.6 to 1.3 times the measured value, but 3.5 times for one nitride whose perfect crystal is unstable. It put in the right order all ten pairs that differ only in amount, and whose measured values differ by over 20%. None had interstitials or exchanged atoms, and none was of NiAl, TiN, Ru, Mo, Rh or Ir.", "results": {"r²SCAN": {"the residual resistivity, in µΩ·cm": 62.3, "the same from each cell alone, µΩ·cm": [59.9, 62.2, 64.7], "the same from η of 0.2 to 0.6 eV, µΩ·cm": 64.5, "the same for the perfect crystal, which should give zero, µΩ·cm": 0.1, "states at the Fermi level, per eV and atom": 0.63, "the perfect crystal's states there": 0.4}, "PBEsol": {"the residual resistivity, in µΩ·cm": 62.0, "the same from each cell alone, µΩ·cm": [60.4, 61.8, 63.8], "the same from η of 0.2 to 0.6 eV, µΩ·cm": 63.7, "the same for the perfect crystal, which should give zero, µΩ·cm": 0.1, "states at the Fermi level, per eV and atom": 0.69, "the perfect crystal's states there": 0.44}, "LDA": {"the residual resistivity, in µΩ·cm": 61.3, "the same from each cell alone, µΩ·cm": [60.1, 60.5, 63.3], "the same from η of 0.2 to 0.6 eV, µΩ·cm": 62.7, "the same for the perfect crystal, which should give zero, µΩ·cm": 0.1, "states at the Fermi level, per eV and atom": 0.69, "the perfect crystal's states there": 0.45}}, "the methods' range, as % of their mean": 2, "the resistivity over the number of defects for each 100 of all the sites, µΩ·cm": {"r²SCAN": 5.2, "PBEsol": 5.2, "LDA": 5.1}, "each element's rough share of the states at the Fermi level within the atoms' spheres, in r²SCAN, %": {"W": 77, "Ni": 23}, "the relaxed cells, in PBEsol": {"density, g/cm³": 18.7, "the perfect crystal's density, g/cm³": 19.7, "swelling over the perfect crystal with as many sites, % by volume (unsure by 0.5 points or more)": -3.3, "the largest principal strain of any cell against the perfect crystal, at equal volumes, % (unsure by up to 2 points)": 0.4, "rms move of the atoms from their sites, Å": 0.06, "shortest and typical distance from an atom of the first element to the nearest of the second, Å": {"Ni–Ni": [2.6, 2.97], "Ni–W": [2.54, 2.63], "W–W": [2.61, 2.66]}}, "the first cell": {"vectors, Å": [[-3.095, -6.213, -12.486], [3.101, -12.426, 6.242], [-13.954, -1.551, 4.687]], "atoms, Å": [["Ni", -1.46, -14.02, -7.78], ["Ni", -12.44, -12.44, -6.11], ["Ni", -12.38, -18.66, 0.08], ["Ni", -9.31, -15.49, -2.99], ["Ni", -13.89, -13.99, -1.65], ["Ni", -9.29, -9.33, -6.26], ["Ni", -1.54, -7.77, -7.75], ["Ni", 0.04, -12.46, -3.13], ["Ni", -6.23, -15.57, 3.13], ["Ni", 0.02, -12.44, 0.08], ["Ni", -13.95, -7.74, -1.63], ["Ni", -12.49, -9.29, -0.11], ["Ni", -3.08, -6.35, -3.17], ["Ni", -3.09, -12.42, 3.19], ["Ni", -12.39, -9.35, 3.24], ["Ni", -10.79, -10.87, 4.76], ["Ni", -3.08, -6.28, 0.07], ["Ni", -6.22, -12.52, 6.19], ["Ni", -9.47, -6.21, 2.98], ["Ni", -6.11, -6.21, 3.08], ["Ni", -1.54, -1.48, -1.57], ["Ni", -9.27, -12.4, 9.26], ["Ni", -6.25, -9.16, 6.08], ["Ni", -1.63, -7.75, 4.68], ["W", -9.37, -18.62, -3.16], ["W", -7.88, -17.06, -4.73], ["W", -6.26, -15.53, -6.24], ["W", -6.24, -18.65, -3.14], ["W", -4.67, -17.07, -4.69], ["W", -3.08, -15.49, -6.28], ["W", -1.49, -17.07, -4.69], ["W", -13.94, -14.01, -4.64], ["W", -13.89, -17.1, -1.57], ["W", -12.35, -15.6, -3.16], ["W", -10.81, -14.01, -4.68], ["W", -9.34, -12.44, -6.28], ["W", -7.77, -10.88, -7.79], ["W", -6.18, -9.31, -9.37], ["W", -4.63, -7.75, -10.97], ["W", -10.91, -17.14, -1.57], ["W", -7.8, -14.02, -4.68], ["W", -6.21, -12.43, -6.26], ["W", -4.64, -10.91, -7.8], ["W", -3.07, -9.32, -9.36], ["W", -7.79, -17.11, -1.57], ["W", -6.26, -15.54, -3.12], ["W", -4.65, -13.97, -4.73], ["W", -3.05, -12.47, -6.29], ["W", -1.54, -10.9, -7.81], ["W", -4.66, -17.08, -1.57], ["W", -3.1, -15.52, -3.14], ["W", -1.5, -13.96, -4.76], ["W", 0.01, -15.48, -3.12], ["W", -15.5, -9.29, -6.21], ["W", -14.0, -7.75, -7.8], ["W", -13.96, -10.86, -4.66], ["W", -12.38, -9.38, -6.23], ["W", -10.88, -7.81, -7.8], ["W", -12.4, -12.44, -3.19], ["W", -10.84, -10.89, -4.69], ["W", -7.75, -7.77, -7.81], ["W", -6.19, -6.2, -9.38], ["W", -12.42, -15.56, -0.01], ["W", -10.91, -13.98, -1.56], ["W", -9.31, -12.47, -3.13], ["W", -7.75, -10.88, -4.67], ["W", -6.23, -9.32, -6.25], ["W", -4.6, -7.78, -7.81], ["W", -3.08, -6.2, -9.35], ["W", -10.87, -17.08, 1.57], ["W", -9.32, -15.54, -0.04], ["W", -7.76, -13.98, -1.55], ["W", -6.18, -12.43, -3.12], ["W", -4.62, -10.88, -4.68], ["W", -3.07, -9.33, -6.24], ["W", -7.76, -17.08, 1.55], ["W", -6.21, -15.54, 0.03], ["W", -4.64, -13.97, -1.58], ["W", -3.02, -12.41, -3.12], ["W", -1.49, -10.91, -4.71], ["W", -3.09, -15.51, 0.01], ["W", -1.5, -13.93, -1.56], ["W", 0.02, -15.49, 0.02], ["W", -13.96, -7.79, -4.63], ["W", -12.47, -6.24, -6.25], ["W", -13.94, -10.94, -1.58], ["W", -12.45, -9.33, -3.08], ["W", -10.86, -7.79, -4.68], ["W", -9.32, -6.26, -6.24], ["W", -12.44, -12.43, -0.01], ["W", -10.88, -10.88, -1.55], ["W", -9.31, -9.32, -3.15], ["W", -7.75, -7.77, -4.68], ["W", -6.19, -6.21, -6.24], ["W", -4.64, -4.65, -7.8], ["W", -12.42, -15.49, 3.15], ["W", -10.92, -13.96, 1.57], ["W", -9.33, -12.42, 0.01], ["W", -7.75, -10.87, -1.55], ["W", -6.18, -9.31, -3.12], ["W", -4.62, -7.76, -4.7], ["W", -3.05, -6.2, -6.21], ["W", -9.29, -15.52, 3.11], ["W", -7.77, -13.97, 1.57], ["W", -6.17, -12.42, 0.03], ["W", -4.62, -10.86, -1.55], ["W", -3.05, -9.28, -3.13], ["W", -1.44, -7.78, -4.76], ["W", -4.65, -13.97, 1.58], ["W", -3.04, -12.4, 0.04], ["W", -1.47, -10.88, -1.55], ["W", -13.92, -10.88, 1.56], ["W", -1.55, -13.96, 1.59], ["W", 1.55, -13.98, 1.62], ["W", -15.51, -6.23, -3.14], ["W", -12.41, -6.22, -3.13], ["W", -10.89, -7.78, -1.56], ["W", -9.29, -6.18, -3.11], ["W", -7.75, -4.65, -4.68], ["W", -12.41, -12.39, 3.14], ["W", -10.91, -10.83, 1.59], ["W", -9.36, -9.32, 0.0], ["W", -7.76, -7.76, -1.54], ["W", -6.14, -6.2, -3.1], ["W", -4.62, -4.66, -4.67], ["W", -10.89, -13.94, 4.7], ["W", -9.32, -12.39, 3.13], ["W", -7.77, -10.84, 1.58], ["W", -6.2, -9.3, 0.03], ["W", -4.59, -7.74, -1.55], ["W", -1.55, -4.69, -4.67], ["W", -9.32, -15.53, 6.24], ["W", -7.78, -13.97, 4.67], ["W", -6.18, -12.43, 3.17], ["W", -4.64, -10.87, 1.6], ["W", -3.06, -9.28, 0.01], ["W", -1.5, -7.76, -1.55], ["W", -4.64, -13.99, 4.68], ["W", -1.55, -10.85, 1.59], ["W", 0.05, -9.34, 0.04], ["W", -1.51, -13.98, 4.7], ["W", -0.04, -12.4, 3.11], ["W", -12.4, -12.38, 6.27], ["W", -13.96, -4.67, -1.55], ["W", -13.96, -7.81, 1.56], ["W", -12.44, -6.28, 0.0], ["W", -10.86, -4.67, -1.56], ["W", -10.93, -7.83, 1.55], ["W", -9.32, -6.21, 0.04], ["W", -7.74, -4.66, -1.55], ["W", -6.22, -3.07, -3.11], ["W", -9.37, -9.27, 3.12], ["W", -7.77, -7.73, 1.61], ["W", -6.16, -6.22, 0.05], ["W", -4.58, -4.7, -1.55], ["W", -3.1, -3.14, -3.11], ["W", -10.86, -13.97, 7.8], ["W", -9.23, -12.4, 6.27], ["W", -7.77, -10.83, 4.69], ["W", -6.23, -9.26, 3.18], ["W", -4.64, -7.77, 1.58], ["W", -1.56, -4.7, -1.57], ["W", -7.76, -13.97, 7.8], ["W", -4.71, -10.86, 4.72], ["W", -3.11, -9.35, 3.14], ["W", -1.53, -7.77, 1.62], ["W", -0.01, -6.23, 0.03], ["W", -3.16, -12.42, 6.2], ["W", -1.54, -10.82, 4.7], ["W", 0.04, -9.26, 3.18], ["W", 0.01, -12.41, 6.23], ["W", 1.61, -10.85, 4.68], ["W", -13.97, -4.68, 1.59], ["W", -12.38, -6.25, 3.12], ["W", -10.89, -4.66, 1.55], ["W", -9.31, -3.08, -0.04], ["W", -12.38, -9.3, 6.24], ["W", -10.84, -7.74, 4.7], ["W", -7.76, -4.7, 1.61], ["W", -6.2, -3.11, 0.01], ["W", -10.78, -10.85, 7.76], ["W", -9.24, -9.21, 6.23], ["W", -7.84, -7.62, 4.6], ["W", -4.65, -4.64, 1.55], ["W", -3.07, -3.14, 0.0], ["W", -7.64, -10.8, 7.73], ["W", -4.61, -7.74, 4.68], ["W", -3.13, -6.2, 3.08], ["W", -1.54, -4.66, 1.57], ["W", 0.01, -3.11, -0.02], ["W", 0.02, -6.25, 3.16], ["W", -12.46, -3.09, 3.13], ["W", -12.34, -6.21, 6.26], ["W", -10.82, -4.69, 4.69], ["W", -9.34, -3.14, 3.11], ["W", -7.78, -1.55, 1.56], ["W", -7.82, -4.76, 4.63], ["W", -6.22, -3.16, 3.17], ["W", -4.66, -1.54, 1.56], ["W", -13.9, -20.14, -1.56]]}, "run_times": ["relaxations with the learned potential PET-MAD, and not DFT, 4 runs (200 atoms): 24 to 33 s each on 4 vCPUs (AMD EPYC).", "PBEsol test for moments, in VASP, 3 runs (200 atoms): 2,254 to 3,411 s each on 32 vCPUs (AMD EPYC, Intel Xeon).", "PBEsol relaxation, in VASP, 5 runs (200 atoms): 775 to 6,568 s each on 32 vCPUs (AMD EPYC, Intel Xeon).", "r²SCAN single point with optical matrix elements, in VASP, 6 runs (200 atoms): 2,029 to 8,814 s each on 32 vCPUs (AMD EPYC).", "PBEsol single point with optical matrix elements, in VASP, 6 runs (200 atoms): 1,462 to 7,250 s each on 32 vCPUs (AMD EPYC, Intel Xeon).", "LDA single point with optical matrix elements, in VASP, 6 runs (200 atoms): 1,051 to 5,542 s each on 32 vCPUs (AMD EPYC, Intel Xeon)."]}